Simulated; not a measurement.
{"formula": "C4H5CdN2O4P", "space_group": "P2_1/c", "property": "effective masses", "method": {"name": "r²SCAN+rVV10 without spin–orbit coupling or phonons, as the bare bands' conductivity masses, averaged over each edge's carriers at 300 K", "program": "The DFT code and BoltzTraP2 26.3.1"}, "notes": ["The layers lie in the bc plane.", "A carrier's mass is the harmonic mean over directions.", "The distance to the next band is the least at one k-point, among the states within 0.1 eV of the edge.", "A density-of-states mass gives the effective density of states at 300 K, and can lie under the conductivity mass where a band isn't parabolic.", "Coordinates of k are in the reciprocal axes of the conventional cell.", "The remaining notes are on the crystal's structure and ground state.", "The gap in r²SCAN+rVV10 is typically 20 to 30% too narrow, by our tests."], "caution": "Some of these results are doubtful; see the notes after them.", "values": {"electron_mass_mₑ": 5.9, "electron_masses_by_direction_mₑ": {"along c": 2.9, "along b": 8.1, "normal to the bc plane": 28}, "electron_mass_within_layers_mₑ": 4.2, "electron_density_of_states_mass_mₑ": 4.6, "effective_density_of_conduction_states_at_300_K_per_cm3": 2.5e+20, "conduction_bottom_at": "Γ", "distance_to_the_next_conduction_band_eV": 0.04, "hole_mass_mₑ": 2.7, "hole_masses_by_direction_mₑ": {"at 16° from the normal to the bc plane": 1.8, "at 16° from c": 3.3, "along b": 4.6}, "hole_mass_within_layers_mₑ": 3.7, "hole_density_of_states_mass_mₑ": 2.7, "effective_density_of_valence_states_at_300_K_per_cm3": 1.1e+20, "valence_top_at": "zone-boundary point k = (0.5, 0, 0)", "distance_to_the_next_valence_band_eV": 0.06}, "structure": {"cell": {"a": 12.379, "b": 5.455, "c": 10.721, "beta": 93.21}, "sites": [["Cd", "4e", 0.1088, 0.0939, 0.2197], ["C", "4e", 0.2689, 0.7308, 0.3799], ["C", "4e", 0.3669, 0.0276, 0.2842], ["C", "4e", 0.3656, 0.6388, 0.4352], ["C", "4e", 0.4611, 0.5608, 0.8439], ["P", "4e", 0.137, 0.6052, 0.4158], ["O", "4e", 0.0564, 0.7427, 0.3276], ["O", "4e", 0.1266, 0.6605, 0.5534], ["O", "4e", 0.1408, 0.1686, 0.8906], ["O", "4e", 0.2037, 0.118, 0.6065], ["N", "4e", 0.2718, 0.577, 0.8028], ["N", "4e", 0.4611, 0.7423, 0.418], ["H", "4e", 0.1724, 0.5481, 0.1026], ["H", "4e", 0.1849, 0.1837, 0.5219], ["H", "4e", 0.3666, 0.0223, 0.9948], ["H", "4e", 0.3656, 0.1831, 0.2213], ["H", "4e", 0.4615, 0.5278, 0.1679]], "relaxed_in": "r²SCAN+rVV10", "starting_structure": "a measured one from the Crystallography Open Database"}, "ground_state": {"method": "r²SCAN+rVV10", "program": "dft", "energy_above_hull_meV_per_atom": 209, "magnetic_order": "none"}, "notes_on_the_results": {"on_the_method": {"known_error": "We have no test on bands as narrow as its electrons', whose masses depend strongly on the functional, and whose real carriers often hop as small polarons, while in our tests the holes' masses of nine semiconductors were 13% off HSE06's."}}, "run_times": {"this_property": ["r²SCAN+rVV10 single point with band energies, 6 runs (68 atoms, 16 k-points): from 15 s (bands at 12 k-points) to 1.8 min (bands at 320 k-points) on 16 vCPUs (AMD EPYC), summing to 6.6 min.", "BoltzTraP2, band interpolation and Boltzmann transport (68 atoms, 10 bands, 429 irreducible k-points): 12 s on 4 vCPUs (AMD EPYC).", "Together these used 1.8 vCPU-hours."]}}